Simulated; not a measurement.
{"formula": "SrSiN2", "space_group": "P2_1/c", "property": "point defect", "of": {"defect": "La on Sr's site"}, "method": {"name": "r²SCAN supercell at one k-point, searched from several starting structures in PBEsol, corrected for its size, and set against HSE06's band edges", "program": "VASP 6.6.1, with our DFT code for the band edges and the permittivity, and pydefect 0.10.1 for the correction", "known_error": "Twenty donors' levels were 0.15 eV from measured ones on average, but the seven deeper than 0.1 eV were 0.4 off and the worst 1.4; formation energies were 0.5 eV off for Schottky and Frenkel pairs, nearly all in halides, and a like calculation of neutral oxygen vacancies was 0.8 eV off."}, "notes": ["Charges from +1 to −1 were calculated, in a supercell of 64 atoms whose images lie 9.6 Å apart. There, at one mean-value k-point, away from Γ, VASP relaxed nine defect structures with PBEsol, and then, with r²SCAN, the best at each charge that the defect held. A relaxation stops, often at its first step in the second functional, once it is predicted to gain under 4 meV more in the first or 8 meV in the second, and that gain is counted. One that runs out of steps may have up to 50 meV left. The size correction (after Kumagai and Oba) uses a static permittivity of 13.7 to 16.0 by axis.", "Where La has a partly filled d or f shell, its levels are less sure, since r²SCAN misplaces such a shell.", "The remaining notes are on the crystal's structure and ground state.", "The gap in r²SCAN is typically 20 to 30% too narrow, by our tests."], "caution": "Some of these results are doubtful; see the notes after them.", "structure": {"cell": {"a": 5.995, "b": 7.273, "c": 5.509, "beta": 113.49}, "sites": [["Sr", "4e", 0.1617, 0.0707, 0.3241], ["Si", "4e", 0.3926, 0.6413, 0.4343], ["N", "4e", 0.2819, 0.7274, 0.1188], ["N", "4e", 0.2932, 0.0899, 0.9162]], "relaxed_in": "r²SCAN", "starting_structure": "a measured one from the Crystallography Open Database"}, "values": {"host_band_gap_eV": 4.08, "stable_charges": [1, 0], "further_charges_may_be_stable": true, "transition_levels": [{"charges": "+1/0", "above_valence_band_eV": null, "below_conduction_band_eV": null}], "formation_energy_with_fermi_level_at_valence_band_top_eV": {"+1": -2.06, "0": null, "-1": 5.33}, "formation_energy_with_fermi_level_in_mid_gap_eV": -0.02, "growth_for_these_energies": {"favours_the_defect": "most", "chemical_potentials_from_elements_at_0_K_eV": {"La": -1.15, "Sr": -0.68}, "in_equilibrium_with": ["solid La₃Si₅ (structure by analogy)", "solid La₃Si₆N₁₁ from the Materials Project", "solid La₅Si₃N₉ from the Materials Project"]}, "unpaired_electrons": {"+1": 0, "0": 1}}, "ground_state": {"method": "r²SCAN", "program": "our DFT code", "energy_above_hull_meV_per_atom": 0, "magnetic_order": "none"}, "notes_on_the_results": {"notes": ["Aligned by the mean electrostatic potential, HSE06's valence-band top lies 0.58 eV below r²SCAN's, and its conduction-band bottom 0.09 eV above r²SCAN's, whose gap is 3.41 eV with the supercell's settings. Unless it is said below, a deep level stays put while those edges move, so its depth changes by that edge's shift.", "It isn't known whether the defect can turn negative.", "At a charge of +1, it has 7 N at 2.55 to 3.03 Å and 1 Si at 3.08 Å, where Sr had 7 N at 2.58 to 3.04 Å and 1 Si at 3.09 Å. At a charge of 0 the defect has the localised electron. 64% of its orbital is on one La, with 13% on one Sr nearby. The La's 9 bonds to N, of 2.55 to 3.42 Å, change by between −0.13 and +0.25 Å.", "The following capture's numbers are only for information, and aren't settled, since the energy of one of its two charges isn't. At a charge of 0 the defect can capture a hole from the valence-band top, which frees 3.02 eV. The atoms then move, by 2.5 amu^½ Å in mass-weighted distance, and give 0.67 eV to phonons, so the emission peaks at 2.35 eV. Of that relaxation, 0.31 eV is the correction for the cell's size, mostly for the ions' polarisation beyond it. The motion and its forces are only those within the cell. By the forces that set off that motion, the phonons' mean energy is 63 meV, and so the Huang–Rhys factor is 11. That makes the band 0.48 eV wide at half its height in the cold, and 0.53 eV at 300 K. The two states' parabolas cross 2.1 eV up, which is the classical barrier to capture without light. Any error in HSE06's gap passes into these energies.", "At a charge of 0 the electron settles on La, whose empty 4f levels r²SCAN puts too low, so that charge's energy and levels aren't settled.", "These numbers aren't settled, and are only for information. With the Fermi level at the valence-band top, the formation energy came out at 0.96 eV at a charge of 0. A localised carrier's energy is from an orbital of the distorted cell without it, and moves with its band edge from r²SCAN to HSE06. Counted from the valence-band top, the runs put the level (+1/0) at 3.02 eV.", "N₂ is taken as no richer than at 1000 K and 1 bar, and all else is at 0 K. With the Fermi level less than 2.06 eV above the valence-band top its energy is below zero, so it would form until it had pushed the Fermi level back.", "Only the nearest neighbours are listed, so longer bonds may be left out. HSE06 often makes so wide a gap too narrow, by a few tenths of an eV or, in the widest, by over 2 eV, so levels may lie further from one edge or both than is given, and one just inside the true gap may be missed. The edges' error also passes into the formation energies of charged states, and of those with a shallow or localised carrier."]}, "run_times": {"this_property": ["Our DFT code, r²SCAN single point (16 atoms, 48 k-points): 7 s on 4 vCPUs (AMD EPYC).", "Our DFT code, HSE06 single point with band energies (16 atoms, 24 k-points, bands at 3 k-points): 47 s on 16 vCPUs (AMD EPYC).", "Our DFT code, r²SCAN single point with band energies (16 atoms, 90 k-points, bands at 4 k-points): 13 s on 4 vCPUs (AMD EPYC).", "Our DFT code, r²SCAN DFPT Γ-point phonons, permittivity and Born charges with their ground state (16 atoms, 48 k-points, further k-points of its own for the field's response): 28 s on 16 vCPUs (AMD EPYC).", "pydefect, finite-size charge corrections, 14 runs: 2 to 4 s each on 4 vCPUs (AMD EPYC), summing to 35 s.", "Its runs, timed or not, include those on the perfect crystal, and any on an element, but not those behind its hull of competing phases."]}}